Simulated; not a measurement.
{"formula": "NaFe3O5", "space_group": "Pnnm", "property": "magnetocrystalline anisotropy and orbital moments", "method": {"name": "r²SCAN with spin–orbit coupling, in the projected form, by second variation, without the spins' canting", "program": "dft", "known_error": "On insulators with first-row d³ or high-spin d⁵ ions in our tests, it missed the measured anisotropy by up to 0.35 meV per magnetic atom. On eight of those in the DFT code, second variation missed by up to 0.13 meV, which was half of that crystal's measured value, and gave the wrong sign for one with a tiny anisotropy. r²SCAN has no unique form for spins that can tilt. On 60 random magnets with small cells, in the DFT code but with older PAW data and coarser k-meshes, the spin–orbit part in its multicollinear form, which we trust less, differed from the projected form's by a median of 21%, and had the other sign for 6."}, "notes": ["These values belong to the calculated collinear order, which may well not be the real one, and another order would have others.", "In the calculated order, spins are parallel out to 3.01 Å, and opposed in all of the Fe2–Fe3 pairs at 3.12 Å and in none of the Fe3–Fe4 pairs at 3.25 Å. An element's sites are numbered as they come in the structure. The real crystal's pattern can be another.", "The anisotropy is for 0 K, and includes the dipolar energy. We haven't tested the orbital moments against measurements.", "The remaining notes are on the crystal's structure and ground state.", "In our tests on oxides, the gap in r²SCAN with a U missed measured ones by 0.5 eV on average, and was about as often too wide as too narrow.", "r²SCAN+U can choose the wrong magnetic order, or give one to a crystal that really has none."], "caution": "Some of these results are doubtful; see the notes after them.", "values": {"anisotropy_constant_MJ_per_m3": 0.4, "anisotropy_energy_meV_per_magnetic_atom": 0.08, "easy_axis": "c", "hard_axis": "a", "direction_is_clear_of_the_known_error": false, "orbital_moments_μB": {"spins along c": {"Fe1": 0.016, "Fe2": 0.017, "Fe3": 0.016, "Fe4": 0.017, "O3": -0.001, "O4": -0.001, "O5": 0.002}, "spins along b": {"Fe1": 0.017, "Fe2": 0.016, "Fe3": 0.017, "Fe4": 0.018, "O3": 0.002, "O4": 0.002, "O5": 0.002}}}, "structure": {"cell": {"a": 10.299, "b": 12.552, "c": 3.015}, "sites": [["Na", "4g", 0.0205, 0.2381, 0], ["Fe", "2a", 0, 0, 0], ["Fe", "2d", 0, 0.5, 0.5], ["Fe", "4g", 0.2213, 0.6194, 0], ["Fe", "4g", 0.2612, 0.3628, 0], ["O", "4g", 0.1269, 0.4632, 0], ["O", "4g", 0.1641, 0.0797, 0], ["O", "4g", 0.2748, 0.7739, 0], ["O", "4g", 0.4118, 0.141, 0], ["O", "4g", 0.4328, 0.4029, 0]], "relaxed_in": "r²SCAN+U (U = 2.5 eV on Fe)", "starting_structure": "a calculated one from the Materials Project"}, "ground_state": {"method": "r²SCAN+U", "program": "dft", "energy_above_hull_meV_per_atom": 17, "magnetic_order": "antiferromagnetic"}, "notes_on_the_results": {"notes": ["Spin–orbit coupling is added to the collinear state by second variation. In r²SCAN the spin moments within atomic spheres are Fe1 ±3.76, Fe2 ±3.80, Fe3 ±3.82, Fe4 ±3.54, O1 ±0.05, O2 ±0.14, O3 ±0.20, O4 ±0.10 μB. This calculation leaves out the U, so its moments and gap differ from the ground state's. Without spin–orbit coupling, and on a rough k-mesh, the gap is about 0.6 eV.", "The easiest direction comes out as c. Spins along b cost 0.080 meV per magnetic atom more, and along a, the hardest, 0.125. The barrier between the first two is K = 0.395 MJ/m³. In our tests on insulators semilocal functionals have missed by as much as this K, so which direction is easiest is in some doubt.", "In meV per magnetic atom, the energy along b less that along c is made of −0.014 from spin–orbit coupling in second variation and +0.094 from the dipolar fields between the atoms (without a sample's shape). Half the change in each element's spin–orbit energy is Na +0.000, Fe −0.009, O −0.003. That splits what two elements cause together equally between them, and would add up to the first part if second order were exact.", "Orbital moments are means over a site's atoms, projected on orthogonalised (Löwdin) atomic orbitals, in second variation, and positive where parallel to the atom's spin.", "The dipolar part is summed over the spin density of the run without spin–orbit coupling. It leaves out each atom's field on itself, taking an atom to be all the points that lie nearest to it. With touching spheres as the atoms, it would be +0.090 meV per magnetic atom, in place of +0.094.", "In its projected form, r²SCAN sees the spin density only along the direction that is being tested, so a tilt of the spins away from that direction has no exchange field. Symmetry lets the spins cant when they lie along some of these directions. The projected form leaves out the energy of that canting, which can exceed the whole anisotropy, and reverse its sign. Second variation in the multicollinear form, which includes canting but can also give an ion a false anisotropy, above all one of spin ½, would make the whole energy along b less that along c +0.122 meV per magnetic atom, in place of +0.080.", "The finest k-mesh has 384 points, with a smearing of 0.05 eV. The directions are compared by their free energies at that smearing. The PAW data and the cutoff, of 594 eV, are the defaults of the DFT code.", "The remaining notes are on the crystal's structure and ground state.", "The crystal's relaxation moved far from the starting structure."]}, "run_times": {"this_property": ["r²SCAN single point, 2 runs (36 atoms, spin-polarised): 21 s (24 k-points) and 33 s (48 k-points) on 8 vCPUs (Intel Xeon).", "NumPy and SciPy, dipolar sum over the spin density: 19 s on 8 vCPUs (Intel Xeon).", "r²SCAN single point with force-theorem magnetic anisotropy, continued from the converged state, 3 runs (36 atoms, 48 k-points, spin-polarised): from 94 s to 7.0 min (384-point k-mesh for the non-self-consistent bands) on 8 vCPUs (Intel Xeon), summing to 13 min.", "Together these used 1.9 vCPU-hours."]}}